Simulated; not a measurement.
{"formula": "Ba3Ir", "space_group": "Cmmm", "property": "one free layer's structure and bands, and the energy to peel it off the crystal", "method": {"name": "r²SCAN+rVV10", "program": "dft", "known_error": "In our tests its exfoliation energies lay within the wide scatter of measurements for three crystals and 35% under the one measurement for a fourth, and of gapless layers only graphene has been compared, whose work function it put 0.3 eV too low."}, "notes": ["The layer's values leave out spin–orbit coupling.", "The layer was relaxed with about 14 Å of vacuum between its images, keeping its symmetry, and wasn't tested for distortions or unstable vibrations. Its cell is converged to about 0.3% by its stress, with any steps made between relaxations in fixed cells.", "The space group and the ground state are the bulk crystal's, as are the sizes of the errors in the later notes, though their warnings about the method hold for the layer too."], "caution": "Some of these results are doubtful; see the notes after them.", "structure": {"free_layer": {"layer_group_in_its_standard_setting": "pmmm", "cell": {"a": 4.506, "b": 6.109, "gamma": 90.0}, "columns": ["element", "x", "y", "height_Å"], "atoms": [["Ba", 0.5, 0.5, -2.027], ["Ba", 0.0, 0.0, 0.0], ["Ba", 0.5, 0.5, 2.027], ["Ir", 0.0, 0.5, 0.0]], "relaxed_in": "r²SCAN+rVV10"}, "bulk_crystal": {"cell": {"a": 6.234, "b": 14.037, "c": 4.455}, "sites": [["Ba", "2a", 0, 0, 0], ["Ba", "4j", 0, 0.3562, 0.5], ["Ir", "2b", 0.5, 0, 0]], "relaxed_in": "r²SCAN+rVV10", "starting_structure": "a calculated one from the Alexandria database"}}, "values": {"exfoliation_energy_meV_per_Å2": 29.0, "exfoliation_energy_meV_per_atom": 201, "exfoliation_energy_from_a_better_stacking_meV_per_Å2": 33.7, "layer_band_gap_eV": 0.0, "layer_states_at_fermi_level_per_eV_per_atom": 1.02, "layer_work_function_eV": 2.41, "layer_magnetic_order": "none", "layer_thickness_between_outermost_nuclei_Å": 4.05, "layer_strain_when_freed_percent": {"least": -2.0, "greatest": 1.1}, "layer_spacing_in_the_crystal_Å": 7.02, "shortest_contact_between_layers_Å": 4.31}, "ground_state": {"method": "r²SCAN+rVV10", "program": "dft", "energy_above_hull_meV_per_atom": 78, "magnetic_order": "none"}, "notes_on_the_results": {"notes": ["Those differ slightly, which adds to the error of any difference between the runs, and can by itself fail a check.", "By an estimate from runs of rigid layers, the crystal would gain 4.7 meV/Å² by sliding its layers to another stacking.", "The shortest contact between the crystal's layers is Ba–Ba, which may be partly a chemical bond, unlike those in the van der Waals crystals of our tests.", "The remaining notes are on the crystal's structure and ground state.", "Another structure of this formula, one from Alexandria in space group P6_3/mcm, lies 30 meV per atom below the crystal."]}, "run_times": {"this_property": ["r²SCAN+rVV10 single point, 25 runs (4 atoms, 1,170 k-points): 8 to 57 s each on 16 vCPUs, summing to 9.3 min.", "r²SCAN+rVV10 single point, 4 runs (4 atoms, cell with vacuum): from 33 s (117 k-points) to 6.2 min (117 k-points, spin-polarised) on 4 vCPUs (Intel Xeon), summing to 12 min.", "r²SCAN+rVV10 relaxation in a fixed cell, 4 runs (4 atoms, 117 k-points, cell with vacuum): from 24 s (2 steps) to 63 s (3 steps) on 16 vCPUs (Intel Xeon), summing to 2.7 min.", "r²SCAN+rVV10 single point with band energies (4 atoms, 108 k-points, bands at 120 k-points, cell with vacuum): 25 s on 16 vCPUs (Intel Xeon).", "Together these used 4.1 vCPU-hours."]}}